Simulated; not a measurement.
{"formula": "Ba2H2Po", "space_group": "I4/mmm", "property": "orbital make-up of the electronic states", "method": {"name": "r²SCAN+rVV10, with Löwdin's projections of the states", "program": "our DFT code", "known_error": "In our tests on 61 crystals, our DFT code and VASP agreed within 0.05 eV on a centre and 1 point on a share nine times in ten, but another choice of orbitals often changes a share by 10 to 60% of itself, and typically moves a centre by 0.1 eV, or by 0.3 for an early metal's d and 0.7 for a metal's p."}, "notes": ["Our DFT code projects the states on free atoms' orbitals, made orthogonal by Löwdin's method, and our own script averages over energy, so counts and shares are approximate.", "A shell's centre is the mean energy of the middle 80% of its filled states, over all its element's atoms, and its marks are the means around their 10% and 90% points. Its count includes its share of the bonds, so a formally empty shell has one too.", "Energies are from the valence-band top, and states are counted down to −12 eV, or −17 for Ba 5p and Po 6p. A shell may have gaps between its marks, so its centre is a mean and needn't be a level. Weight in a distant band can pull a mark far out, and the centre too.", "The shares of the highest filled and the lowest empty state are means over any states that are degenerate with them. Those within 0.3 eV can differ, since a flatter band nearby can outweigh that state.", "The rest of the states lies in shells that aren't named, such as most elements' outer s, or in no orbital, as between the atoms. Most metals' empty p shells aren't projected on, so their neighbours' counts and shares take in part of that weight.", "The empty d shell of Ba is projected on for the shares, and not for the counts.", "The d shell of Ba is wide enough to take in part of the neighbours' states, so its weight in the filled states can be too high.", "These states are calculated without spin–orbit coupling, which would split Ba 5p and Po 6p.", "The remaining notes are on the crystal's structure and ground state.", "Nearly all the compounds of Po from which the hull is built are copies of like elements' compounds, so a missing competing phase is likelier than usual.", "Without spin–orbit coupling, the gap in r²SCAN+rVV10 of a compound of Pb, Bi or Po can be far wider than the real one, as it is in PbTe and Bi₂Te₃.", "With spin–orbit coupling a gap in r²SCAN+rVV10 is usually too narrow, so it needn't be nearer the real one than the gap without."], "structure": {"cell": {"a": 4.463, "c": 13.735}, "sites": [["Ba", "4e", 0, 0, 0.3552], ["H", "4d", 0, 0.5, 0.25], ["Po", "2a", 0, 0, 0]], "relaxed_in": "r²SCAN+rVV10", "starting_structure": "a guess, made by putting other elements into another crystal's structure, with its cell estimated from like compounds, by learned potentials and a fit to DFT's volumes"}, "values": {"filled_shells": {"Ba 5p": {"electrons_per_atom": 6.0, "centre_eV": -12.62, "lower_mark_eV": -13.0, "upper_mark_eV": -12.2}, "H 1s": {"electrons_per_atom": 1.6, "centre_eV": -1.96, "lower_mark_eV": -2.6, "upper_mark_eV": -1.2}, "Po 6p": {"electrons_per_atom": 5.4, "centre_eV": -0.96, "lower_mark_eV": -2.0, "upper_mark_eV": -0.2}}, "shares_within_0.3_eV_of_the_valence_band_top_percent": {"Po 6p": 79, "Ba 5d": 16, "H 1s": 2, "the rest": 2}, "shares_within_0.3_eV_of_the_conduction_band_bottom_percent": {"Ba 5d": 95, "Po 6p": 1, "the rest": 3}, "shares_of_the_highest_filled_state_percent": {"Po 6p": 82, "Ba 5d": 17, "the rest": 1}, "shares_of_the_lowest_empty_state_percent": {"Ba 5d": 96, "the rest": 4}}, "ground_state": {"method": "r²SCAN+rVV10", "program": "our DFT code", "energy_above_hull_meV_per_atom": 0, "magnetic_order": "none"}, "notes_on_the_results": {"notes": ["The highest energy at which Ba 5p holds most of the states is −12.32 eV, and the next band begins 0.85 eV above that."]}, "run_times": {"this_property": ["Our DFT code, r²SCAN+rVV10 single point with density of states, 2 runs (5 atoms, 6×6×6 k-mesh, 13×13×13 k-mesh for the density of states): 10 to 11 s each on 16 vCPUs (Intel Xeon).", "Of these, the runs added for the analysis of the shells (methods run: r²SCAN+rVV10) used 2.7 vCPU-minutes.", "Of these, the runs added for the analysis of the band edges (methods run: r²SCAN+rVV10) used 2.9 vCPU-minutes.", "A calculation may also rest on runs that weren't added for it."]}}